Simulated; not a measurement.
{"formula": "FeSi2", "space_group": "P4/mmm", "property": "thermal expansion", "method": {"name": "the quasi-harmonic approximation to first order (Grüneisen's relation), by finite displacements in r²SCAN", "program": "The DFT code for the forces and stresses, with our own scripts for the phonons and their sums", "known_error": "In our test of r²SCAN on 24 metals, mostly elements, the mean coefficient near 300 K was typically 10% from the measured one, and nine in ten were within 27%, while along an axis r²SCAN and PBEsol differed by up to 7 × 10⁻⁶/K in seven metals, and by 17 in a layered one."}, "notes": ["The phonons are frozen waves at 6 special wavevectors, in supercells of up to 12 atoms, with the crystal pulled and pushed by up to 0.8%.", "The modes and the stiffness are kept as at 0 K, so above 300 K a real crystal's coefficient usually rises further than these do.", "The full quasi-harmonic approximation, which lets the crystal soften as it swells, is no surer than the first order. Here the full approximation takes each frequency as a straight line in the strain. In our test on seven cubic crystals, a fifth to a third of its rise over the first-order value came from that simplification.", "The listed modes are at the volume of 0 K, and their Grüneisen parameters are for pressure from all sides. A single mode's is less sure than a group's, above all at a low frequency.", "In a metal the axes are much less sure than their mean.", "Left out are defects, melting and other changes of phase, and any anharmonicity beyond the modes' shift with strain.", "The spins are held in their order of 0 K at every temperature, so the change of volume as that order is lost, as in Invar, is left out too, as is their heat capacity.", "Heat's excitation of an ion's low-lying d or f levels isn't calculated, so where such levels are unequally filled the axes can be far off.", "In our test of r²SCAN on magnetic metals, the mean coefficient was 1% too high for Fe, 18% too high for Co, 19% too low for Ni (against values from memory), and 2.4 times the measured one for Cr, which is near its Néel point.", "A mean coefficient is over the directions, and at one temperature unless a range is named. The bulk moduli are Reuss's bound. Those at 0 and 300 K are the static lattice's at those temperatures' volumes, so they have only the softening that comes from swelling. The modes are grouped by frequency, and their Grüneisen parameters are weighted by heat capacity. Those, the thermal pressures and any compliances are at the volume of 0 K with zero-point motion, and the mean coefficient is the thermal pressure over three times the modulus there.", "Wavevectors q are in the reciprocal axes of the conventional cell.", "The remaining notes are on the crystal's structure and ground state.", "A real form can lie above another if it is made at high pressure or temperature. DFT can also misrank two forms, as r²SCAN puts rutile above anatase, and hcp Co above bcc.", "r²SCAN puts the magnetic metals Cr, Fe and Co too low in energy beside many of their compounds, so one that has been made can seem unstable, most of all where that element is among its competing phases."], "caution": "Some of these results are doubtful; see the notes after them.", "values": {"mean_linear_expansion_at_300_K_1e-6_per_K": 12.8, "expansion_by_axis_at_300_K_1e-6_per_K": {"a": 18.3, "b": 18.3, "c": 2.0}, "thermal_pressure_by_axis_at_300_K_MPa_per_K": {"a": 7.7, "b": 7.7, "c": 4.9}, "compliances_at_0_K_per_TPa": {"S11 + S12": 2.77, "S13": -0.62, "S33": 2.37}, "mean_linear_expansion_by_temperature_1e-6_per_K": {"100 K": 5.1, "200 K": 10.8, "300 K": 12.8, "400 K": 13.7, "500 K": 14.2, "700 K": 14.6, "1000 K": null, "1300 K": null}, "mean_linear_expansion_from_300_to_1000_K_1e-6_per_K": null, "fully_quasi_harmonic_expansion_at_300_K_1e-6_per_K": 15.0, "electrons_part_of_expansion_1e-6_per_K": 0.1, "mean_gruneisen_parameter_at_300_K": 2.51, "mean_frequency_by_third_of_the_modes_cm-1": {"lowest": 191, "middle": 294, "highest": 411}, "gruneisen_parameter_by_third_of_the_modes": {"lowest": 3.4, "middle": 2.0, "highest": 2.1}, "part_of_mean_expansion_by_third_of_the_modes_1e-6_per_K": {"lowest": 6.3, "middle": 3.4, "highest": 3.0}, "thermal_pressure_at_300_K_MPa_per_K": 7.1, "zero_point_swelling_percent_of_volume": 0.9, "volume_at_300_K_Å3_per_atom": 12.44, "density_at_300_K_g_per_cm3": 4.98, "static_bulk_modulus_GPa": 191, "bulk_modulus_at_0_K_GPa": 184, "bulk_modulus_at_300_K_GPa": 180, "heat_capacity_at_constant_pressure_at_300_K_J_per_K_mol_atoms": 21.7, "specific_heat_at_300_K_J_per_g_K": 0.58, "electrons_part_of_heat_capacity_J_per_K_mol_atoms": 0.2, "calculated_wavevectors": [{"at": "q = (0, 0, 1/4)", "percent_of_zone": 6.2, "modes_as_cm-1_and_gruneisen_parameter": [[79, -0.3], [79, -0.3], [151, 1.5], [236, 1.21], [236, 1.21], [287, 1.87], [287, 1.87], [364, 1.62], [540, 1.44]]}, {"at": "q = (1/4, 0, 1/4)", "percent_of_zone": 25.0, "modes_as_cm-1_and_gruneisen_parameter": [[151, 1.5], [156, 2.3], [230, 3.53], [235, 1.23], [274, 1.77], [301, 5.03], [313, 2.64], [348, 1.64], [521, 1.42]]}, {"at": "q = (1/2, 0, 1/4)", "percent_of_zone": 12.5, "modes_as_cm-1_and_gruneisen_parameter": [[176, 1.47], [212, 2.57], [230, 1.38], [253, 0.89], [279, 0.87], [343, 7.9], [361, 2.99], [388, 1.61], [518, 1.49]]}, {"at": "q = (1/4, 1/4, 1/4)", "percent_of_zone": 25.0, "modes_as_cm-1_and_gruneisen_parameter": [[174, 2.82], [206, 12.0], [208, 1.92], [288, 1.6], [307, 2.03], [323, 2.24], [335, 2.16], [345, 1.49], [510, 1.44]]}, {"at": "q = (1/2, 1/4, 1/4)", "percent_of_zone": 25.0, "modes_as_cm-1_and_gruneisen_parameter": [[171, 2.0], [221, 9.31], [269, 1.42], [282, 1.37], [305, 1.17], [341, 2.13], [368, 1.97], [384, 1.81], [511, 1.45]]}, {"at": "q = (1/2, 1/2, 1/4)", "percent_of_zone": 6.2, "modes_as_cm-1_and_gruneisen_parameter": [[165, 3.2], [277, 1.89], [277, 1.89], [314, 2.06], [314, 2.06], [318, 0.94], [388, 2.15], [388, 2.15], [514, 1.38]]}]}, "measured": ["Measured: bulk modulus 182 GPa (α).", "Measured: density 4.99 g/cm³ (ferdisilicite (tetragonal)).", "Measured: density 4.74 g/cm³ (tetragonal, 298 K).", "Measured: density 5.05 g/cm³ (ferdisilicite, tetragonal, X-ray density).", "Measured on FeSi2 (β-lebeauite, Cmce): heat capacity 15.79 cal/(mol K) (298 K).", "Measured on FeSi2 (β-lebeauite, Cmce): heat capacity 15.79 cal/(mol K), or 22.02 J/(K·mol of atoms) (298 K).", "Measured on FeSi2 (Cmce): heat capacity 66.15 J/(mol K) (293 K).", "Measured on FeSi2 (Cmce): linear thermal expansion coefficient 7.7 10⁻⁶/K (polycrystal, 273 K, dilatometry).", "Measured on FeSi2 (Cmce): linear thermal expansion coefficient 6.7 10⁻⁶/K (298 K).", "Measured: volume 12.88 Å³/atom (diffraction).", "Measured: volume 12.47 Å³/atom (diffraction)."], "structure": {"cell": {"a": 2.684, "c": 5.102}, "sites": [["Fe", "1a", 0, 0, 0], ["Si", "2h", 0.5, 0.5, 0.2708]], "relaxed_in": "r²SCAN", "starting_structure": "a calculated one from the Materials Project"}, "ground_state": {"method": "r²SCAN", "program": "dft", "energy_above_hull_meV_per_atom": 71, "magnetic_order": "ferromagnetic", "kind_of_order_is_decided_in_this_method": false}, "notes_on_the_results": {"notes": ["As a check, a set that samples the zone more coarsely (2 special wavevectors, in supercells of up to 12 atoms) gives a mean coefficient of 12.6 × 10⁻⁶/K and a mean Grüneisen parameter of 2.47, both at 300 K. Along an axis the two sets' coefficients differ by up to 0.6 × 10⁻⁶/K. Both sets were chosen by the learned potential PET-OMat, which gives 9.2 × 10⁻⁶/K for the mean coefficient at 300 K, on a structure that the potential relaxed and DFT didn't.", "By 1000 K its length along an axis has changed by over 1.7%, beyond which this first-order theory isn't trusted. At face value, and if the crystal stays solid, its mean coefficients in 10⁻⁶/K are 14.9 at 1000 K, 15.1 at 1300 K and an average of 14.4 from 300 to 1000 K, none of which is counted as a result.", "In the coarser set of wavevectors, the Grüneisen parameters of the groups of modes differ by up to 0.30, and their mean frequencies by up to 1%.", "Modes with a negative Grüneisen parameter cancel under 1% of what the rest adds to the mean coefficient. In the coarser set that share is 0%.", "In DFT the crystal has no imaginary mode at the wavevectors that were calculated for these numbers, near the volume that zero-point motion gives it. The electrons are smeared by 0.25 eV, which can hide an instability that comes from states near the Fermi level. The crystal is stable throughout the zone in the learned potential PET-OMat, on a structure that the potential relaxed and DFT didn't.", "A separate calculation of its harmonic spectrum, by frozen waves, found no imaginary mode at its own wavevectors.", "The remaining notes are on the crystal's structure and ground state.", "The crystal lies 71 meV per atom above another structure of this formula, a measured one (COD 2106045) in space group Cmce.", "The magnetic order is undecided, since the lowest states are too close to rank with confidence. DFT often gives a metal weak moments that the real one lacks, so this one's may not be real."]}, "run_times": {"this_property": ["The learned potential PET-OMat, relaxation, and quasi-harmonic phonons in supercells (3-atom unit cell): 42 s on 4 vCPUs (AMD EPYC).", "r²SCAN single point, 12 runs (3 atoms, 3,600 k-points, spin-polarised): 19 to 29 s each on 4 vCPUs, summing to 4.9 min.", "r²SCAN single point, 56 runs (12 atoms, spin-polarised): from 15 s (168 k-points, 529 eV cutoff) to 39 s (210 k-points) on 16 vCPUs (AMD EPYC), summing to 24 min.", "Together these used 6.8 vCPU-hours."]}}